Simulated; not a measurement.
{"series": "Ions by the loss of I from CHI2X, in the gas", "what_changes": "the ligand X", "about": "These values are gathered from the members' own records, and the series may have further members that aren't given here. A pair of members is compared in the methods that have both. The methods disagree on it if two put it in opposite orders, each by more than any stated margin, and it's otherwise too close to tell if one is within that margin. Signs are counted likewise. A percentage is null where the mean size is within the margin. Agreement between methods doesn't show that they're right.", "quantities": [{"quantity": "the threshold at 0 K of dissociative attachment, with the electron on what is lost, in eV", "methods_and_checks": ["A threshold is the least energy that an electron has to bring for the parts at rest, with no barrier or resonance calculated, and a negative one means that the step gives out energy. Single points in PySCF, in a triple-zeta basis with diffuse functions (quadruple zeta for CCSD(T)), on ωB97X-D3(BJ) structures, with a shared spin–orbit shift and, unless the value is vertical, zero-point energy. A member may never have been made. Each ion has the lowest form that any start reached. Other isomers weren't searched for, and may lie lower. Thresholds of attachment aren't checked against measurements."], "members": [{"member": "e⁻ + CHFI2 → CHFI + I⁻ (X = F)", "ωB97M-V": -0.89, "PBE0-D3(BJ)": -0.93, "r²SCAN-D4": -1.06, "B2GP-PLYP-D3(BJ)": -0.86, "CCSD(T)": -0.88}, {"member": "e⁻ + CHClI2 → CHClI + I⁻ (X = Cl)", "ωB97M-V": -1.1, "PBE0-D3(BJ)": -1.14, "r²SCAN-D4": -1.31, "B2GP-PLYP-D3(BJ)": -1.03, "CCSD(T)": -1.08}, {"member": "e⁻ + CHBrI2 → CHBrI + I⁻ (X = Br)", "ωB97M-V": -1.07, "PBE0-D3(BJ)": -1.11, "r²SCAN-D4": -1.28, "B2GP-PLYP-D3(BJ)": -0.98, "CCSD(T)": -1.05}], "agreement": {"margin": 0.05, "all methods": {"on_each_member's_sign": {"agree": 3, "disagree": 0}, "on_each_pair's_order": {"agree": 2, "disagree": 0, "too_close_to_tell": 1}}, "PBE0-D3(BJ) against ωB97M-V": {"on_each_member's_sign": {"agree": 3, "disagree": 0}, "on_each_pair's_order": {"agree": 2, "disagree": 0, "too_close_to_tell": 1}, "mean_difference": -0.04, "mean_absolute_difference_as_percent_of_the_mean_size": 3.9, "mean_absolute_difference_in_changes_between_members_as_percent_of_their_mean_size": 0.0}, "r²SCAN-D4 against ωB97M-V": {"on_each_member's_sign": {"agree": 3, "disagree": 0}, "on_each_pair's_order": {"agree": 2, "disagree": 0, "too_close_to_tell": 1}, "mean_difference": -0.197, "mean_absolute_difference_as_percent_of_the_mean_size": 19.3, "mean_absolute_difference_in_changes_between_members_as_percent_of_their_mean_size": 19.0}, "B2GP-PLYP-D3(BJ) against ωB97M-V": {"on_each_member's_sign": {"agree": 3, "disagree": 0}, "on_each_pair's_order": {"agree": 2, "disagree": 0, "too_close_to_tell": 1}, "mean_difference": 0.0633, "mean_absolute_difference_as_percent_of_the_mean_size": 6.2, "mean_absolute_difference_in_changes_between_members_as_percent_of_their_mean_size": 28.6}, "CCSD(T) against ωB97M-V": {"on_each_member's_sign": {"agree": 3, "disagree": 0}, "on_each_pair's_order": {"agree": 2, "disagree": 0, "too_close_to_tell": 1}, "mean_difference": 0.0167, "mean_absolute_difference_as_percent_of_the_mean_size": 1.6, "mean_absolute_difference_in_changes_between_members_as_percent_of_their_mean_size": 4.8}}}, {"quantity": "the threshold at 0 K of dissociative ionisation, in eV", "methods_and_checks": ["A threshold is the least energy that an electron has to bring for the parts at rest, with no barrier or resonance calculated, and a negative one means that the step gives out energy. Single points in PySCF, in a triple-zeta basis with diffuse functions (quadruple zeta for CCSD(T)), on ωB97X-D3(BJ) structures, with a shared spin–orbit shift and, unless the value is vertical, zero-point energy. A member may never have been made. Each ion has the lowest form that any start reached. Other isomers weren't searched for, and may lie lower. The check that follows covers only the members that are marked as within it. On 16 measured thresholds of dissociative ionisation (of halomethanes, three hydrides and three carbonyls), ωB97M-V is off by a mean of 0.25 eV (2.1%), which passes the limit of 3% that was set beforehand, as do its trends."], "members": [{"member": "e⁻ + CHFI2 → CHFI⁺ + I + 2 e⁻ (X = F)", "note": "It's within the check.", "ωB97M-V": 10.1, "PBE0-D3(BJ)": 10.21, "r²SCAN-D4": 10.13, "B2GP-PLYP-D3(BJ)": 10.12, "CCSD(T)": 10.12}, {"member": "e⁻ + CHClI2 → CHClI⁺ + I + 2 e⁻ (X = Cl)", "note": "It's within the check.", "ωB97M-V": 9.81, "PBE0-D3(BJ)": 9.87, "r²SCAN-D4": 9.74, "B2GP-PLYP-D3(BJ)": 9.82, "CCSD(T)": 9.84}, {"member": "e⁻ + CHBrI2 → CHBrI⁺ + I + 2 e⁻ (X = Br)", "note": "It's within the check.", "ωB97M-V": 9.78, "PBE0-D3(BJ)": 9.82, "r²SCAN-D4": 9.67, "B2GP-PLYP-D3(BJ)": 9.77, "CCSD(T)": 9.78}], "agreement": {"margin": 0.05, "all methods": {"on_each_member's_sign": {"agree": 3, "disagree": 0}, "on_each_pair's_order": {"agree": 2, "disagree": 0, "too_close_to_tell": 1}}, "PBE0-D3(BJ) against ωB97M-V": {"on_each_member's_sign": {"agree": 3, "disagree": 0}, "on_each_pair's_order": {"agree": 2, "disagree": 0, "too_close_to_tell": 1}, "mean_difference": 0.07, "mean_absolute_difference_as_percent_of_the_mean_size": 0.7, "mean_absolute_difference_in_changes_between_members_as_percent_of_their_mean_size": 21.9}, "r²SCAN-D4 against ωB97M-V": {"on_each_member's_sign": {"agree": 3, "disagree": 0}, "on_each_pair's_order": {"agree": 2, "disagree": 0, "too_close_to_tell": 1}, "mean_difference": -0.05, "mean_absolute_difference_as_percent_of_the_mean_size": 0.7, "mean_absolute_difference_in_changes_between_members_as_percent_of_their_mean_size": 43.8}, "B2GP-PLYP-D3(BJ) against ωB97M-V": {"on_each_member's_sign": {"agree": 3, "disagree": 0}, "on_each_pair's_order": {"agree": 2, "disagree": 0, "too_close_to_tell": 1}, "mean_difference": 0.00667, "mean_absolute_difference_as_percent_of_the_mean_size": 0.1, "mean_absolute_difference_in_changes_between_members_as_percent_of_their_mean_size": 9.4}, "CCSD(T) against ωB97M-V": {"on_each_member's_sign": {"agree": 3, "disagree": 0}, "on_each_pair's_order": {"agree": 2, "disagree": 0, "too_close_to_tell": 1}, "mean_difference": 0.0167, "mean_absolute_difference_as_percent_of_the_mean_size": 0.2, "mean_absolute_difference_in_changes_between_members_as_percent_of_their_mean_size": 9.4}}}, {"quantity": "the threshold at 0 K of dissociative attachment, with the electron on what remains, in eV", "methods_and_checks": ["A threshold is the least energy that an electron has to bring for the parts at rest, with no barrier or resonance calculated, and a negative one means that the step gives out energy. Single points in PySCF, in a triple-zeta basis with diffuse functions (quadruple zeta for CCSD(T)), on ωB97X-D3(BJ) structures, with a shared spin–orbit shift and, unless the value is vertical, zero-point energy. A member may never have been made. Each ion has the lowest form that any start reached. Other isomers weren't searched for, and may lie lower. Thresholds of attachment aren't checked against measurements."], "members": [{"member": "e⁻ + CHFI2 → CHFI⁻ + I (X = F)", "ωB97M-V": 0.45, "PBE0-D3(BJ)": 0.65, "r²SCAN-D4": 0.53, "B2GP-PLYP-D3(BJ)": 0.58, "CCSD(T)": 0.48}, {"member": "e⁻ + CHClI2 → CHClI⁻ + I (X = Cl)", "ωB97M-V": 0.16, "PBE0-D3(BJ)": 0.32, "r²SCAN-D4": 0.17, "B2GP-PLYP-D3(BJ)": 0.3, "CCSD(T)": 0.17}, {"member": "e⁻ + CHBrI2 → CHBrI⁻ + I (X = Br)", "ωB97M-V": 0.06, "PBE0-D3(BJ)": 0.2, "r²SCAN-D4": 0.04, "B2GP-PLYP-D3(BJ)": 0.2, "CCSD(T)": 0.05}], "agreement": {"margin": 0.05, "all methods": {"on_each_member's_sign": {"agree": 2, "disagree": 0, "too_close_to_tell": 1}, "on_each_pair's_order": {"agree": 3, "disagree": 0}}, "PBE0-D3(BJ) against ωB97M-V": {"on_each_member's_sign": {"agree": 3, "disagree": 0}, "on_each_pair's_order": {"agree": 3, "disagree": 0}, "mean_difference": 0.167, "mean_absolute_difference_as_percent_of_the_mean_size": 74.6, "mean_absolute_difference_in_changes_between_members_as_percent_of_their_mean_size": 15.4}, "r²SCAN-D4 against ωB97M-V": {"on_each_member's_sign": {"agree": 2, "disagree": 0, "too_close_to_tell": 1}, "on_each_pair's_order": {"agree": 3, "disagree": 0}, "mean_difference": 0.0233, "mean_absolute_difference_as_percent_of_the_mean_size": 16.4, "mean_absolute_difference_in_changes_between_members_as_percent_of_their_mean_size": 25.6}, "B2GP-PLYP-D3(BJ) against ωB97M-V": {"on_each_member's_sign": {"agree": 3, "disagree": 0}, "on_each_pair's_order": {"agree": 3, "disagree": 0}, "mean_difference": 0.137, "mean_absolute_difference_as_percent_of_the_mean_size": 61.2, "mean_absolute_difference_in_changes_between_members_as_percent_of_their_mean_size": 2.6}, "CCSD(T) against ωB97M-V": {"on_each_member's_sign": {"agree": 2, "disagree": 0, "too_close_to_tell": 1}, "on_each_pair's_order": {"agree": 3, "disagree": 0}, "mean_difference": 0.01, "mean_absolute_difference_as_percent_of_the_mean_size": 7.5, "mean_absolute_difference_in_changes_between_members_as_percent_of_their_mean_size": 10.3}}}]}